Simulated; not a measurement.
{"material": "In₀.₃₁₂₅Al₀.₆₈₇₅N/Al₀.₃₇₅Ga₀.₆₂₅N on ZnO(0001)", "family": "junctions of wurtzite nitrides and oxides", "design": {"substrate": "ZnO", "face": "0001", "first": "In0.3125Al0.6875N", "second": "Al0.375Ga0.625N"}, "junction": "In₀.₃₁₂₅Al₀.₆₈₇₅N/Al₀.₃₇₅Ga₀.₆₂₅N on ZnO(0001)", "substrate": "ZnO", "face": "0001", "method": "VASP 6.6.1, with our DFT code for larger cells. Each layer is strained to the substrate's lattice and relaxed in r²SCAN+rVV10. Its band edges are HSE06's, plus the shift that spin–orbit coupling gives the valence edge in r²SCAN. A superlattice of the two, relaxed in r²SCAN, lines them up. An alloy's conduction edge is the centre of its lowest unfolded valley. For the first layer, our DFT code then relaxed the small cell and several random ones of 256 atoms in r²SCAN+rVV10, under the same strain, and calculated their levels in HSE06. The random cells' mean edges take the place of the small cell's. They are lined up with that cell by the mean potential at their atoms. The two programs' energies are matched at the small cell's highest filled and lowest empty levels, and our DFT code's unfolded weights are scaled to match VASP's in the small cell. The superlattice, the spin–orbit shift and the structures that are shown are the small cell's.", "check_against_measurements": {"summary": "Against ten measured wurtzite junctions, all with GaN or ZnO as one side, changes in the barrier for holes were worse than predicting none. That comes from ScAlN on GaN, which missed a second-hand value (Jin et al., 2020, as quoted by Lonergan et al., 2026) by 0.79 eV. Our DFT code gives the same barrier within 0.01, and the cause is unchecked. Scandium was left out of these rules after that was seen. The other nine missed by 0.07 on average, where their measured barriers average only 0.11 and none is over 0.25, so they miss the bar too. Of four barriers for electrons, two came out at about half the measured value, and one at over twice it. Larger barriers are unchecked, and the gaps weren't scored.", "properties": {"barrier for electrons": {"bar": "missed, with only four measured junctions against the six needed, which were 0.18 eV off on barriers that average 0.33", "least_change_taken_as_resolved": "0.35 eV"}, "barrier for holes": {"bar": "missed, with an error in a change of 0.25 eV, or 0.09 without one junction with scandium, where predicting no change has 0.17 and the bar is half of that", "least_change_taken_as_resolved": "0.35 eV"}}, "failed": {"barrier for holes, counting one junction with scandium, which was then left out of the family": "an error in a change of 0.25 eV, against a bar of 0.09 and 0.17 for predicting no change"}}, "limits": "The atoms are at rest and the interfaces abrupt. Each layer is taken as coherent and uniform, whether or not it could be grown so. This method's gaps are mostly too small, by up to about 0.3 eV in cubic III–V compounds, 0.5 in cubic II–VI ones and 0.9 in ZnO, so it can close a narrow gap that is really open. On this polar face the layers' polarisation gives them fields. The barriers are the steps at the interfaces, without those. In the first layer, the small cell lines indium up in a chain, which tends to lift and split its top valence levels. That is why the edges are from larger cells. The splitting and the structures that are shown, the superlattice's too, have the chain, and aren't the random alloy's. The random cells' standard errors are only from the scatter between them, and their edges aren't known to have converged with their size. In the first layer, the highest level of some random cells is a tail state with little of Γ's weight, and their band itself lies lower. The alloy of the second layer has only its small cell. An alloy's small cell can split its top valence bands without any strain, which lifts its valence edge. The small cell also mixes the valleys, so the conduction edge can lie 0.3 eV or more above the cell's lowest level, and is then uncertain by about 0.1. The line-up is the mean over two cuts of the alloy's cell, of which the first is shown. The check against measurements was made without the larger cells, so it doesn't test that step.", "definition": "A barrier is the step in energy that a carrier meets in passing from the first layer into the second, as the mean of the superlattice's two interfaces. For electrons it is the second layer's conduction edge less the first's, and for holes the first layer's valence edge less the second's.", "barriers_eV": {"HSE06": {"electrons": 0.521, "holes": -0.079}, "HSE06 with spin–orbit coupling": {"electrons": 0.521, "holes": -0.08}}, "alignment_as_calculated": "of type II, with electrons in the first layer and holes in the second, whose edges lie 3.11 eV apart, though its smaller barrier is near enough to zero for the method's error to change the type", "fields_along_0001_in_the_superlattices_layers_MV_per_cm": [-1.3, 2.4], "first_layer": {"material": "In0.3125Al0.6875N", "cell": "one special quasirandom structure of 32 atoms, and 12 random cells of 256 for its edges", "unstrained_a_by_Vegards_law_A": 3.24, "mean_strain_in_plane_percent": -0.37, "strain_along_growth_axis_percent": 0.7, "mean_tensile_stress_in_plane_GPa": -0.7, "mean_bond_lengths_A": {"Al–N": 1.917, "In–N": 2.11}, "band_gap_eV": {"HSE06": 3.191, "HSE06 with spin–orbit coupling": 3.193}, "standard_errors_of_the_random_cells_mean_eV": {"valence_edge": 0.027, "conduction_edge": 0.011, "gap": 0.035}, "small_cells_HSE06_valleys_above_its_own_conduction_edge_eV": {"Γ": [0.0], "U": [2.06, 2.05, 2.06], "K": [2.68], "M": [2.93, 2.88, 2.93]}, "small_cells_r2SCAN_splitting_of_top_two_valence_bands_by_strain_and_its_low_symmetry_eV": 0.051, "small_cells_own_highest_level_above_the_valence_edge_eV": 0.248, "structure_before_relaxing": {"cell_A": [[6.456, 0.0, 0.0], [-3.228, 5.591, 0.0], [0.0, 0.0, 10.427]], "symbols": ["In", "N", "Al", "N", "In", "N", "Al", "N", "In", "N", "Al", "N", "Al", "N", "Al", "N", "Al", "N", "In", "N", "Al", "N", "Al", "N", "In", "N", "Al", "N", "Al", "N", "Al", "N"], "positions_A": [[0.0, 1.864, 1.303], [0.0, 1.864, 3.258], [1.614, 0.932, 3.91], [1.614, 0.932, 0.652], [0.0, 1.864, 6.517], [0.0, 1.864, 8.472], [1.614, 0.932, 9.124], [1.614, 0.932, 5.865], [-1.614, 4.659, 1.303], [-1.614, 4.659, 3.258], [0.0, 3.727, 3.91], [0.0, 3.727, 0.652], [-1.614, 4.659, 6.517], [-1.614, 4.659, 8.472], [0.0, 3.727, 9.124], [0.0, 3.727, 5.865], [3.228, 1.864, 1.303], [3.228, 1.864, 3.258], [4.842, 0.932, 3.91], [4.842, 0.932, 0.652], [3.228, 1.864, 6.517], [3.228, 1.864, 8.472], [4.842, 0.932, 9.124], [4.842, 0.932, 5.865], [1.614, 4.659, 1.303], [1.614, 4.659, 3.258], [3.228, 3.727, 3.91], [3.228, 3.727, 0.652], [1.614, 4.659, 6.517], [1.614, 4.659, 8.472], [3.228, 3.727, 9.124], [3.228, 3.727, 5.865]]}, "structure_after_relaxing": {"cell_A": [[6.456, 0.0, 0.0], [-3.228, 5.591, 0.0], [0.0, 0.0, 10.477]], "symbols": ["In", "N", "Al", "N", "In", "N", "Al", "N", "In", "N", "Al", "N", "Al", "N", "Al", "N", "Al", "N", "In", "N", "Al", "N", "Al", "N", "In", "N", "Al", "N", "Al", "N", "Al", "N"], "positions_A": [[0.012, 1.876, 1.272], [0.129, 1.949, 3.453], [1.653, 0.951, 3.967], [1.749, 0.984, 0.517], [0.044, 1.858, 6.575], [-0.0, 1.847, 8.701], [1.639, 0.924, 9.121], [1.778, 0.867, 5.858], [-1.638, 4.654, 1.337], [-1.622, 4.653, 3.501], [0.014, 3.747, 4.036], [-0.024, 3.758, 0.428], [-1.597, 4.671, 6.523], [-1.625, 4.669, 8.452], [-0.013, 3.743, 9.073], [0.014, 3.874, 5.919], [3.206, 1.881, 1.217], [3.091, 1.96, 3.17], [4.79, 0.948, 3.969], [4.699, 1.003, 0.54], [3.224, 1.855, 6.59], [3.209, 1.862, 8.478], [4.803, 0.931, 9.113], [4.718, 0.857, 6.086], [1.629, 4.636, 1.276], [1.62, 4.506, 3.417], [3.213, 3.701, 4.008], [3.241, 3.577, 0.461], [1.614, 4.649, 6.59], [1.618, 4.65, 8.503], [3.231, 3.708, 9.056], [3.232, 3.708, 5.948]]}}, "second_layer": {"material": "Al0.375Ga0.625N", "cell": "one special quasirandom structure of 32 atoms", "unstrained_a_by_Vegards_law_A": 3.152, "mean_strain_in_plane_percent": 2.41, "strain_along_growth_axis_percent": -1.07, "mean_tensile_stress_in_plane_GPa": 10.5, "mean_bond_lengths_A": {"Al–N": 1.919, "Ga–N": 1.968}, "band_gap_eV": {"HSE06": 3.633, "HSE06 with spin–orbit coupling": 3.634}, "HSE06_valleys_above_conduction_edge_eV": {"Γ": [0.0], "U": [1.89, 1.9, 1.89], "M": [2.42, 2.42, 2.43], "K": [2.73]}, "r2SCAN_splitting_of_top_two_valence_bands_by_strain_and_the_cells_low_symmetry_eV": 0.227, "structure_before_relaxing": {"cell_A": [[6.456, 0.0, 0.0], [-3.228, 5.591, 0.0], [0.0, 0.0, 10.059]], "symbols": ["Al", "N", "Ga", "N", "Ga", "N", "Al", "N", "Ga", "N", "Al", "N", "Ga", "N", "Ga", "N", "Ga", "N", "Ga", "N", "Ga", "N", "Al", "N", "Ga", "N", "Ga", "N", "Al", "N", "Al", "N"], "positions_A": [[0.0, 1.864, 1.257], [0.0, 1.864, 3.143], [1.614, 0.932, 3.772], [1.614, 0.932, 0.629], [0.0, 1.864, 6.287], [0.0, 1.864, 8.173], [1.614, 0.932, 8.802], [1.614, 0.932, 5.658], [-1.614, 4.659, 1.257], [-1.614, 4.659, 3.143], [0.0, 3.727, 3.772], [0.0, 3.727, 0.629], [-1.614, 4.659, 6.287], [-1.614, 4.659, 8.173], [0.0, 3.727, 8.802], [0.0, 3.727, 5.658], [3.228, 1.864, 1.257], [3.228, 1.864, 3.143], [4.842, 0.932, 3.772], [4.842, 0.932, 0.629], [3.228, 1.864, 6.287], [3.228, 1.864, 8.173], [4.842, 0.932, 8.802], [4.842, 0.932, 5.658], [1.614, 4.659, 1.257], [1.614, 4.659, 3.143], [3.228, 3.727, 3.772], [3.228, 3.727, 0.629], [1.614, 4.659, 6.287], [1.614, 4.659, 8.173], [3.228, 3.727, 8.802], [3.228, 3.727, 5.658]]}, "structure_after_relaxing": {"cell_A": [[6.456, 0.0, 0.0], [-3.228, 5.591, 0.0], [0.0, 0.0, 10.095]], "symbols": ["Al", "N", "Ga", "N", "Ga", "N", "Al", "N", "Ga", "N", "Al", "N", "Ga", "N", "Ga", "N", "Ga", "N", "Ga", "N", "Ga", "N", "Al", "N", "Ga", "N", "Ga", "N", "Al", "N", "Al", "N"], "positions_A": [[-0.002, 1.861, 1.23], [-0.004, 1.904, 3.139], [1.61, 0.936, 3.751], [1.575, 0.951, 0.626], [-0.001, 1.867, 6.299], [0.001, 1.823, 8.255], [1.611, 0.933, 8.82], [1.615, 0.935, 5.703], [-1.617, 4.659, 1.23], [-1.581, 4.637, 3.193], [0.002, 3.722, 3.762], [0.002, 3.687, 0.666], [-1.609, 4.658, 6.297], [-1.645, 4.681, 8.259], [0.005, 3.727, 8.811], [0.037, 3.745, 5.676], [3.23, 1.865, 1.206], [3.231, 1.866, 3.162], [4.846, 0.932, 3.763], [4.881, 0.948, 0.617], [3.229, 1.862, 6.318], [3.228, 1.86, 8.288], [4.846, 0.927, 8.809], [4.842, 0.893, 5.724], [1.616, 4.661, 1.231], [1.58, 4.64, 3.188], [3.225, 3.728, 3.774], [3.225, 3.733, 0.595], [1.61, 4.658, 6.299], [1.645, 4.681, 8.206], [3.223, 3.732, 8.796], [3.193, 3.744, 5.734]]}}, "superlattice_before_relaxing": {"cell_A": [[6.456, 0.0, 0.0], [-3.228, 5.591, 0.0], [0.0, 0.0, 30.858]], "symbols": ["In", "N", "Al", "N", "In", "N", "Al", "N", "In", "N", "Al", "N", "Al", "N", "Al", "N", "Al", "N", "In", "N", "Al", "N", "Al", "N", "In", "N", "Al", "N", "Al", "N", "Al", "N", "In", "N", "Al", "N", "In", "N", "Al", "N", "Al", "N", "In", "N", "In", "N", "Al", "N", "Al", "N", "Ga", "N", "Ga", "N", "Al", "N", "Ga", "N", "Al", "N", "Ga", "N", "Ga", "N", "Ga", "N", "Ga", "N", "Ga", "N", "Al", "N", "Ga", "N", "Ga", "N", "Al", "N", "Al", "N", "Al", "N", "Ga", "N", "Ga", "N", "Al", "N", "Ga", "N", "Ga", "N", "Ga", "N", "Ga", "N"], "positions_A": [[0.012, 1.876, 1.272], [0.129, 1.949, 3.453], [1.653, 0.951, 3.967], [1.749, 0.984, 0.517], [0.044, 1.858, 6.575], [-0.0, 1.847, 8.701], [1.639, 0.924, 9.121], [1.778, 0.867, 5.858], [-1.638, 4.654, 1.337], [-1.622, 4.653, 3.501], [0.014, 3.747, 4.036], [-0.024, 3.758, 0.428], [-1.597, 4.671, 6.523], [-1.625, 4.669, 8.452], [-0.013, 3.743, 9.073], [0.014, 3.874, 5.919], [3.206, 1.881, 1.217], [3.091, 1.96, 3.17], [4.79, 0.948, 3.969], [4.699, 1.003, 0.54], [3.224, 1.855, 6.59], [3.209, 1.862, 8.478], [4.803, 0.931, 9.113], [4.718, 0.857, 6.086], [1.629, 4.636, 1.276], [1.62, 4.506, 3.417], [3.213, 3.701, 4.008], [3.241, 3.577, 0.461], [1.614, 4.649, 6.59], [1.618, 4.65, 8.503], [3.231, 3.708, 9.056], [3.232, 3.708, 5.948], [0.012, 1.876, 11.749], [0.129, 1.949, 13.93], [1.653, 0.951, 14.444], [1.749, 0.984, 10.994], [-1.638, 4.654, 11.814], [-1.622, 4.653, 13.978], [0.014, 3.747, 14.513], [-0.024, 3.758, 10.905], [3.206, 1.881, 11.694], [3.091, 1.96, 13.647], [4.79, 0.948, 14.446], [4.699, 1.003, 11.017], [1.629, 4.636, 11.753], [1.62, 4.506, 13.894], [3.213, 3.701, 14.485], [3.241, 3.577, 10.938], [-0.002, 1.861, 16.945], [-0.004, 1.904, 18.854], [1.61, 0.936, 19.467], [1.575, 0.951, 16.341], [-0.001, 1.867, 22.015], [0.001, 1.823, 23.97], [1.611, 0.933, 24.536], [1.615, 0.935, 21.418], [-1.617, 4.659, 16.945], [-1.581, 4.637, 18.909], [0.002, 3.722, 19.478], [0.002, 3.687, 16.381], [-1.609, 4.658, 22.013], [-1.645, 4.681, 23.974], [0.005, 3.727, 24.527], [0.037, 3.745, 21.391], [3.23, 1.865, 16.922], [3.231, 1.866, 18.877], [4.846, 0.932, 19.478], [4.881, 0.948, 16.332], [3.229, 1.862, 22.034], [3.228, 1.86, 24.004], [4.846, 0.927, 24.525], [4.842, 0.893, 21.44], [1.616, 4.661, 16.947], [1.58, 4.64, 18.903], [3.225, 3.728, 19.489], [3.225, 3.733, 16.311], [1.61, 4.658, 22.015], [1.645, 4.681, 23.921], [3.223, 3.732, 24.511], [3.193, 3.744, 21.45], [-0.002, 1.861, 27.04], [-0.004, 1.904, 28.949], [1.61, 0.936, 29.562], [1.575, 0.951, 26.436], [-1.617, 4.659, 27.04], [-1.581, 4.637, 29.004], [0.002, 3.722, 29.573], [0.002, 3.687, 26.476], [3.23, 1.865, 27.017], [3.231, 1.866, 28.972], [4.846, 0.932, 29.574], [4.881, 0.948, 26.427], [1.616, 4.661, 27.042], [1.58, 4.64, 28.999], [3.225, 3.728, 29.584], [3.225, 3.733, 26.406]]}, "superlattice_after_relaxing": {"cell_A": [[6.456, 0.0, 0.0], [-3.228, 5.591, 0.0], [0.0, 0.0, 30.858]], "symbols": ["In", "N", "Al", "N", "In", "N", "Al", "N", "In", "N", "Al", "N", "Al", "N", "Al", "N", "Al", "N", "In", "N", "Al", "N", "Al", "N", "In", "N", "Al", "N", "Al", "N", "Al", "N", "In", "N", "Al", "N", "In", "N", "Al", "N", "Al", "N", "In", "N", "In", "N", "Al", "N", "Al", "N", "Ga", "N", "Ga", "N", "Al", "N", "Ga", "N", "Al", "N", "Ga", "N", "Ga", "N", "Ga", "N", "Ga", "N", "Ga", "N", "Al", "N", "Ga", "N", "Ga", "N", "Al", "N", "Al", "N", "Al", "N", "Ga", "N", "Ga", "N", "Al", "N", "Ga", "N", "Ga", "N", "Ga", "N", "Ga", "N"], "positions_A": [[0.019, 1.879, 1.369], [0.125, 1.945, 3.532], [1.65, 0.94, 4.012], [1.741, 0.998, 0.599], [0.039, 1.854, 6.584], [-0.006, 1.847, 8.707], [1.636, 0.924, 9.11], [1.776, 0.861, 5.893], [-1.612, 4.652, 1.369], [-1.621, 4.647, 3.539], [0.007, 3.747, 4.084], [-0.018, 3.721, 0.447], [-1.604, 4.668, 6.543], [-1.634, 4.669, 8.46], [-0.018, 3.746, 9.06], [0.009, 3.874, 5.958], [3.203, 1.879, 1.295], [3.083, 1.95, 3.232], [4.782, 0.936, 4.004], [4.711, 1.015, 0.651], [3.221, 1.855, 6.606], [3.203, 1.866, 8.484], [4.794, 0.93, 9.103], [4.713, 0.854, 6.116], [1.608, 4.631, 1.32], [1.61, 4.496, 3.462], [3.208, 3.698, 4.038], [3.239, 3.576, 0.588], [1.612, 4.647, 6.607], [1.616, 4.649, 8.511], [3.226, 3.709, 9.059], [3.228, 3.707, 5.97], [0.005, 1.877, 11.683], [0.123, 1.951, 13.837], [1.619, 0.97, 14.408], [1.75, 0.985, 10.974], [-1.638, 4.663, 11.793], [-1.618, 4.666, 13.954], [0.006, 3.719, 14.459], [-0.031, 3.77, 10.886], [3.199, 1.88, 11.676], [3.084, 1.953, 13.629], [4.807, 0.964, 14.404], [4.684, 1.003, 10.999], [1.618, 4.642, 11.731], [1.604, 4.516, 13.872], [3.209, 3.707, 14.411], [3.236, 3.58, 10.939], [0.022, 1.874, 16.981], [0.02, 1.913, 18.876], [1.614, 0.93, 19.491], [1.592, 0.964, 16.322], [0.001, 1.87, 22.009], [0.003, 1.828, 23.95], [1.613, 0.936, 24.507], [1.618, 0.931, 21.426], [-1.61, 4.658, 16.93], [-1.574, 4.638, 18.896], [0.007, 3.725, 19.491], [0.003, 3.681, 16.347], [-1.602, 4.657, 22.019], [-1.639, 4.681, 23.963], [0.012, 3.728, 24.516], [0.038, 3.749, 21.389], [3.219, 1.869, 16.994], [3.227, 1.871, 18.922], [4.859, 0.93, 19.471], [4.882, 0.951, 16.527], [3.237, 1.862, 22.022], [3.232, 1.862, 23.979], [4.85, 0.928, 24.496], [4.849, 0.893, 21.427], [1.618, 4.633, 16.975], [1.587, 4.626, 18.919], [3.234, 3.734, 19.508], [3.231, 3.708, 16.306], [1.613, 4.661, 22.006], [1.647, 4.682, 23.899], [3.224, 3.734, 24.487], [3.2, 3.749, 21.453], [-0.0, 1.853, 27.002], [-0.004, 1.887, 28.9], [1.624, 0.942, 29.517], [1.575, 0.955, 26.39], [-1.623, 4.668, 26.994], [-1.591, 4.649, 28.941], [-0.005, 3.721, 29.468], [0.007, 3.689, 26.457], [3.233, 1.863, 26.96], [3.231, 1.861, 28.893], [4.83, 0.951, 29.546], [4.886, 0.949, 26.382], [1.626, 4.672, 27.01], [1.592, 4.653, 28.962], [3.235, 3.71, 29.519], [3.224, 3.735, 26.366]]}, "run_times": ["r²SCAN+rVV10 relaxation of the 32-atom cell in our DFT code (32 atoms): 16 s on 16 vCPUs (AMD EPYC).", "HSE06 levels of the 32-atom cell in our DFT code (32 atoms): 28 s on 16 vCPUs (AMD EPYC).", "r²SCAN+rVV10 relaxation of a random cell of 256 atoms in our DFT code, 12 runs (256 atoms): 103 to 207 s each on 32 vCPUs (AMD EPYC, Intel Xeon).", "HSE06 levels of a random cell of 256 atoms in our DFT code, 12 runs (256 atoms): 11 to 21 s each on one H200."]}